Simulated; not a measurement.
{"formula": "V2MnPd9", "space_group": "P4/mmm", "property": "magnetic ground state among collinear orders", "method": {"name": "r²SCAN", "program": "dft", "known_error": "On metals of V to Ni other than oxides and halides in our tests, it told rightly whether a magnet has a net moment or is an antiferromagnet in 82 of 96, made strong magnets' net moments 14% too large on average, and gave moments to 13 of 22 that have no magnetic order. Its competing phases and elements may have used any of our builds. Put on one zero, their energies agreed within 0.13 meV per atom in nine of ten, but about one magnetic run in fifty ended in another state."}, "notes": ["The moments are spins alone, and a site's is that within a sphere whose radius is about 0.4 of its atom's shortest bond.", "Plain r²SCAN's moments in the antiferromagnetic metals that we tested were about right where the measured ones are large, but 1 to 2 μB too high where those are about 2 μB or less. Plain r²SCAN also gives moments, small or large, to many metals that have no magnetic order."], "caution": "Some of these results are doubtful; see the notes after them.", "values": {"magnetic_order": "antiferromagnetic", "kind_of_order_is_decided_in_this_method": true, "net_moment_μB_per_formula_unit": 0.0, "site_moments_μB": {"V": [1.62, -1.62], "Mn": [4.25, -4.25]}, "list_of_orders": [{"order": "the ground state's order (spins opposed in none of the Mn–V pairs at 3.85 Å, all of the V–V pairs at 3.87 Å and all at 4.01 Å)", "energy_meV_per_magnetic_atom": -21}, {"order": "spins opposed in none of the Mn–V pairs at 3.85 Å, none of the V–V pairs at 3.87 Å and all at 4.01 Å", "energy_meV_per_magnetic_atom": -17.3}, {"order": "parallel spins on Mn with V opposed", "energy_meV_per_magnetic_atom": -13.5}, {"order": "parallel spins", "energy_meV_per_magnetic_atom": 0}]}, "structure": {"cell": {"a": 3.867, "c": 11.78}, "sites": [["V", "2g", 0, 0, 0.3295], ["Mn", "1a", 0, 0, 0], ["Pd", "1c", 0.5, 0.5, 0], ["Pd", "2e", 0, 0.5, 0.5], ["Pd", "2h", 0.5, 0.5, 0.3358], ["Pd", "4i", 0, 0.5, 0.1718]], "relaxed_in": "r²SCAN", "starting_structure": "a calculated one from the Alexandria database"}, "ground_state": {"method": "r²SCAN", "program": "dft", "energy_above_hull_meV_per_atom": 6}, "notes_on_the_results": {"notes": ["By their coarse meshes of k-points, the list's energies can be several meV off.", "Spins are opposed in all of the Mn–Mn pairs at 3.87 Å and in all of the V–V pairs at 3.87 Å.", "This is the lowest state found from seven collinear starts. The list's distances and energies, per V or Mn atom, are from rougher runs with fewer k-points, on the structure relaxed from parallel spins. With the two compared states relaxed and with the full k-points, this state lies 23 meV per V or Mn atom below the state that is the list's zero. The list leaves out further states, from −3.3 up."]}}